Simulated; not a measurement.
{"formula": "HfAu2", "space_group": "I4/mmm", "property": "relaxed structure and ground state", "method": {"name": "B3LYP", "program": "dft", "in_general": "The crystal is relaxed with density functional theory in a plane-wave PAW code, using B3LYP, a hybrid functional that was fitted to molecules, with a fifth of exact exchange, with spin. DFT starts from a learned potential's guess (PET-MAD or PET-OMat) where that lies near the starting structure, and from the starting structure too where the guess goes far. A few collinear magnetic orders are tried wherever a moment survives, and the relaxation keeps the starting symmetry unless such an order lowers it. All this is at 0 K, for perfectly ordered crystals, without zero-point energy, spin–orbit coupling, a Hubbard U or long-range dispersion forces. Here r²SCAN relaxes each crystal first and searches its magnetic orders. B3LYP then relaxes it again on a coarser k-mesh, and its energy is corrected to the usual mesh by the change that r²SCAN shows between the two. In HSE06, where we tested it, that leaves an error of about 2 meV per atom in an insulator, and up to 20 in a metal. Where both functionals give a crystal no moments and a gap of over 0.15 eV, and r²SCAN shows that the coarser mesh displaces its structure, that is corrected in the same way."}, "notes": ["B3LYP began from r²SCAN's result, and ran on a coarser k-mesh. Its energy is corrected to the usual mesh by the change that r²SCAN shows between the two, which in a metal leaves it uncertain by 5 to 20 meV per atom."], "structure": {"cell": {"a": 3.625, "c": 8.785}, "sites": [["Hf", "2a", 0, 0, 0], ["Au", "4e", 0, 0, 0.333]], "relaxed_in": "B3LYP", "starting_structure": "a calculated one from the Materials Project", "before_relaxation": {"space_group": "I4/mmm", "cell": {"a": 3.546, "c": 8.713}, "sites": [["Hf", "2a", 0, 0, 0], ["Au", "4e", 0, 0, 0.3326]]}}, "values": {"volume_Å3_per_atom": 19.24, "density_g_per_cm3": 16.47, "formation_energy_eV_per_atom": -0.562, "band_gap_eV": 0.0, "magnetic_order": "none"}, "notes_on_the_results": {"notes": ["Relaxed HfAu₂: space group I4/mmm, 3 atoms in the primitive cell, 19.24 Å³ per atom, 16.47 g/cm³", "Neighbours: Hf has 10 Au (2 at 2.93 and 8 at 2.95 Å) and 4 Hf at 3.63 Å. Au has 5 Hf (1 at 2.93 and 4 at 2.95 Å) and 5 Au (1 at 2.94 and 4 at 2.95 Å).", "Formation energy: −0.562 eV per atom, from hcp Hf (space group P6_3/mmc) and fcc Au (space group Fm-3m).", "Magnetism: no moments. r²SCAN gives moments, which didn't survive in B3LYP. Weak ones can be lost as a run starts, so that isn't certain.", "r²SCAN had relaxed the crystal to 18.35 Å³ per atom.", "Band gap (B3LYP): none, so it is a metal."]}, "run_times": {"this_calculation": ["r²SCAN single point, 7 runs: from 3 s (3 atoms, 576 k-points, spin-polarised, light settings) to 9 s (3 atoms, 3,888 k-points) on 4 vCPUs, summing to 40 s.", "r²SCAN single point, 2 runs (6 atoms, 288 k-points, spin-polarised, light settings): 7 to 12 s each on 16 vCPUs (AMD EPYC).", "r²SCAN relaxation (3 atoms, 864 k-points, spin-polarised, 5 steps): 5 s on 16 vCPUs (AMD EPYC).", "r²SCAN relaxation (3 atoms, 4,000 k-points, spin-polarised, 6 steps): 4 s on one H100 GPU.", "r²SCAN relaxation (3 atoms, 4,000 k-points, 6 steps): 23 s on 4 vCPUs (AMD EPYC).", "B3LYP single point, 3 runs (3 atoms, 432 k-points): from 51 s to 97 s (spin-polarised) on 16 vCPUs (AMD EPYC), summing to 3.8 min.", "B3LYP relaxation (3 atoms, 432 k-points, 6 steps): 3.5 min on 16 vCPUs (Intel Xeon).", "Together these used 2.1 vCPU-hours and 4 s of an H100."]}}